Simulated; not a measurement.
{"reaction": "GaBr3(C2H4) → GaBr3 + C2H4", "what": "Loss of C2H4 from tribromo(ethylene)gallium as a neutral molecule, in the gas", "ligands": {"C2H4": "ethylene"}, "about": "Each species is calculated as one uncharged molecule in vacuum, in its lowest form found, whatever its form in a real solid, liquid or vapour. Molecules are chosen to fill series, and some have never been made.", "series": ["Loss of C2H4 from MBr3(C2H4) as a neutral molecule, in the gas", "Loss of L from GaBr3L as a neutral molecule, in the gas", "Loss of C2H4 from Ga(C2H4)Z3 as a neutral molecule, in the gas"], "method": {"program": "The DFT code, in Gaussian basis sets, with all electrons and scalar relativity (X2C).", "structures": "Shapes, conformers and spins were searched with the learned potential OrbMol-v2. The lowest few of each spin were then relaxed in PBE0-D3(BJ), which also gave the harmonic vibrations. That used x2c-TZVPPall on C and H, and the energies' basis on other atoms.", "energies": "Single points on those structures, each with a search for lower electronic states, in x2c-TZVPPall (quadruple zeta from K on) with added diffuse functions, and with no counterpoise correction. Open shells are unrestricted, and so is a singlet where that lowers it. Each species has the spin that is lowest in ωB97M-V, which is the main method. ωB97M(2) is a double hybrid.", "CCSD(T)": "On restricted Hartree–Fock orbitals, in x2c-TZVPPall, plus MP2's change on going to x2c-QZVPPall with added diffuse functions. Hf to Hg instead have cc-pwCVTZ-PP and cc-pwCVQZ-PP, with core potentials. The valence is correlated, with any shells just under it, and the rest is frozen. It isn't extrapolated to a complete basis.", "thermal_terms": "An ideal gas at 1 bar, of rigid rotors with PBE0-D3(BJ)'s unscaled harmonic vibrations. The entropy of modes under about 100 cm⁻¹ is damped by Grimme's formula. Only one conformer counts, so entropies and free energies of floppy molecules are rough. All the methods share these terms, and the spin–orbit shift.", "charges_and_bond_orders": "Intrinsic charges and spin populations come from the DFT code's own form of intrinsic atomic orbitals, and bond orders are Wiberg–Mayer indices in similar orbitals.", "spin_orbit_coupling": "Only degenerate radicals' first-order lowering is counted, from their PBE0 orbitals, or for a free atom from the DFT code's built-in PBE atom."}, "check_against_measurements": "On 25 measured binding enthalpies of neutral ligands (mostly CO on transition metals, and amines and ethers on group 13), ωB97M-V is off by a mean of 13 kJ/mol (12%), and misses the marks that were set beforehand. Its changes between like molecules are 52% off, and 23 of the 27 clear ones have the right sign. The other methods' mean errors are PBE0-D3(BJ) 14% (a miss), r²SCAN-D4 17% (a miss), ωB97M(2) 27% (a miss), CCSD(T) 9.9% on 18. CCSD(T)'s leaves out 2 cases with a free Cu atom or opposed spins, withheld by a rule made after this check showed that such values can be far off.", "check_of_the_search": "Of 139 random reactions that were searched again, with 2.5 times the effort and other random starts, 0 of 263 species and 2 of 32 saddles came out over 4 kJ/mol lower. The largest fall in a barrier was 41 kJ/mol (13%). The reaction enthalpies moved by a mean of 0.1 kJ/mol (0.04%). That leaves out 1 whose repeat hadn't ended.", "products_less_reactants": {"enthalpy_at_298_K_kJ_per_mol": {"ωB97M-V": 38.2, "PBE0-D3(BJ)": 40.4, "r²SCAN-D4": 38.2, "ωB97M(2)": 37.5, "CCSD(T)": 36.1}, "agreement": "The 5 values agree on its sign. They span 4 kJ/mol, or 11% of ωB97M-V's.", "its_parts_kJ_per_mol": {"ωB97M-V electronic energy": 44.6, "spin–orbit shift": 0.0, "PBE0-D3(BJ) zero-point energy": -6.1, "heating to 298 K": -0.3}, "PBE0-D3(BJ)_entropy_at_298_K_J_per_mol_K": 132, "ωB97M-V_Gibbs_energy_at_1_bar_kJ_per_mol": {"298 K": -1, "500 K": -29, "700 K": -57}, "D3(BJ)_dispersion's_part_of_PBE0's_value_kJ_per_mol": 15.4}, "the_broken_bond_in_PBE0-D3(BJ)": {"ligand": "C2H4", "binds": "not bonded to the centre", "distances_Å": {"Ga–C": [2.601, 2.602]}, "sum_of_those_bonds'_orders": 0.3, "ligand's_intrinsic_charge_e": 0.18, "ligand's_Bader_charge_e": 0.12, "electronic_energy_to_part_the_unrelaxed_fragments_kJ_per_mol": 66, "their_relaxation_afterwards_kJ_per_mol": {"the rest": -18, "the ligand": -1}}, "ceilings_on_the_rate": {"method": "A rough ceiling, as no path was searched: the equilibrium constant, times the rate at which the two products would rejoin if every collision of hard spheres 5 Å across did so, and at most kT/h. A barrier to rejoining, a change of spin or the need to line up makes the real rate lower, perhaps by powers of ten. It's the forward rate alone, in the high-pressure limit, so a small molecule at a reactor's pressure can be far slower, and a surface far faster. The rates aren't checked against measurements, and an error of 10 kJ/mol changes one 8-fold at 300 °C. The methods share their entropies, whose error can be tenfold too, and isn't in the spread.", "200 °C": {"log10_of_the_rate_per_s": {"ωB97M-V": 12.7, "PBE0-D3(BJ)": 12.5, "r²SCAN-D4": 12.7, "ωB97M(2)": 12.8, "CCSD(T)": 12.9}, "spread_across_methods_in_powers_of_ten": 0.5, "in_ωB97M-V": {"set_by": "the products' parting", "ΔH_kJ_per_mol": 36, "log10_of_the_prefactor_of_exp(−ΔH/RT)_per_s": 16.6}}, "300 °C": "In every method it's at the cap that kT/h sets, 10^13.1 per s, so the energies don't limit it.", "400 °C": "In every method it's at the cap that kT/h sets, 10^13.1 per s, so the energies don't limit it."}, "species": [{"species": "GaBr3(C2H4)", "name": "tribromo(ethylene)gallium", "formula": "C2H4Br3Ga", "spin": "singlet", "starts_relaxed": {"by the learned potential": 48, "by DFT, until clearly higher": 3}, "in_PBE0-D3(BJ)": {"bonds_to_the_centre": [{"ligand": "Br", "count": 3, "distances_Å": {"Ga–Br": 2.282}, "bond_order": 0.96, "relaxed_force_constant_N_per_m": 193, "ligand's_intrinsic_charge_e": -0.25}, {"ligand": "C2H4", "count": 1, "binds": "not bonded to the centre", "distances_Å": {"Ga–C": [2.601, 2.602]}, "sum_of_those_bonds'_orders": 0.3, "ligand's_intrinsic_charge_e": 0.18}], "angles_degrees": {"Br–Ga–Br": [117, 118]}, "centre's_charge_e": {"intrinsic": 0.59, "Bader": 1.41}, "dipole_moment_D": 3.71, "highest_filled_level_eV": -8.21, "orbital_gap_eV": 6.38, "zero_point_energy_kJ_per_mol": 147.5, "entropy_at_298_K_J_per_mol_K": 442, "strongest_harmonic_infrared_bands_[cm⁻¹,km/mol]": [[112, 17], [169, 12], [323, 100], [1044, 134], [1468, 15]], "atoms_Å": "Ga 0.000 0.000 0.000; Br 0.610 -1.503 -1.606; Br 0.057 2.216 -0.549; Br 0.468 -0.568 2.161; C -2.480 -0.384 -0.689; C -2.528 -0.064 0.610; H -2.513 -1.414 -1.020; H -2.435 0.380 -1.457; H -2.602 -0.824 1.378; H -2.524 0.969 0.938"}}, {"species": "GaBr3", "name": "gallium tribromide", "formula": "Br3Ga", "spin": "singlet", "starts_relaxed": {"by the learned potential": 16, "by DFT, until clearly higher": 3}, "in_PBE0-D3(BJ)": {"bonds_to_the_centre": [{"ligand": "Br", "count": 3, "distances_Å": {"Ga–Br": 2.251}, "bond_order": 1.05, "relaxed_force_constant_N_per_m": 221, "ligand's_intrinsic_charge_e": -0.2}], "angles_degrees": {"Br–Ga–Br": [120]}, "centre's_charge_e": {"intrinsic": 0.61, "Bader": 1.4}, "dipole_moment_D": 0.0, "highest_filled_level_eV": -8.67, "orbital_gap_eV": 6.29, "zero_point_energy_kJ_per_mol": 7.2, "entropy_at_298_K_J_per_mol_K": 355, "strongest_harmonic_infrared_bands_[cm⁻¹,km/mol]": [[111, 4], [349, 129]], "atoms_Å": "Ga 0.000 0.000 0.000; Br 0.598 -1.378 -1.676; Br -0.030 2.226 -0.329; Br -0.569 -0.849 2.005"}}, {"species": "C2H4", "name": "ethylene", "formula": "C2H4", "smiles": "C=C", "spin": "singlet"}], "notes_on_the_results": {"remarks": ["In the lowest form found, C2H4 is only loosely held, over 1.3 times the sum of the covalent radii from the centre."]}, "run_times": ["search over shapes, conformers and spins, with the learned potential OrbMol-v2, 3 runs (4 to 10 atoms): 14 to 89 s each on 4 vCPUs (AMD EPYC, Intel Xeon).", "PBE0-D3(BJ) relaxations and vibrations, in the DFT code (10 atoms): 340 s on 8 vCPUs (AMD EPYC).", "single points in four functionals, with PBE0's charges and bond orders, in the DFT code (10 atoms): 133 s on 8 vCPUs (AMD EPYC).", "PBE0-D3(BJ) relaxations and vibrations, in the DFT code, 2 runs (4 to 6 atoms): 10 to 244 s each on 4 vCPUs (AMD EPYC).", "single points in four functionals, with PBE0's charges and bond orders, in the DFT code, 2 runs (4 to 6 atoms): 17 to 42 s each on 4 vCPUs (AMD EPYC).", "CCSD(T) in a triple-zeta basis, and MP2 in a quadruple-zeta one, in the DFT code, 2 runs (4 to 10 atoms): 26 to 185 s each on 16 vCPUs (AMD EPYC).", "CCSD(T) in a triple-zeta basis, and MP2 in a quadruple-zeta one, in the DFT code (6 atoms): 5 s on 4 vCPUs (AMD EPYC).", "PBE0-D3(BJ) single points of the two unrelaxed fragments, in the DFT code (4 atoms): 14 s on 4 vCPUs (AMD EPYC)."]}